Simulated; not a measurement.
{"reaction": "[V(OH)(H₂O)₅]²⁺ + e⁻ ⇌ [V(OH)(H₂O)₅]⁺", "what": "Reduction of V(III) with only water's ligands, at a net charge of +2, to V(II), with no proton", "about": "An equilibrium in water at 25 °C and infinite dilution, of the sort that decides what wet etches, cleans and polishes dissolve and keep in solution. A complex here has one central atom, and is given in its lowest form found, with whatever number of bound waters that has. Ions and ligands are crossed to fill series, so many of these species would really precipitate, polymerise or react further, or form too slowly to be seen, and none of that is considered.", "series": ["Reduction of M(III) with only water's ligands, at a net charge of +2, to M(II), with no proton", "Reduction of V(III) with only water's ligands, at a net charge of q, to V(II), with no proton"], "method": {"solvent": "There are two models of the water, both inside a continuum. The fuller one gives each solute 12 explicit outer waters, beyond any that are bound to its centre. The other has no outer waters. The continuum has no hydrogen bonds, and hydrates small or highly charged ions too weakly, so without outer waters a reaction that neutralises charge is often too favourable by many powers of ten.", "structures": "The learned potential OrbMol-v2, with a cheap continuum and corrections from DFT, searched the number of bound waters, the donors, the protons' places, the shape and the conformation. The lowest forms were then relaxed in B3LYP-D4 by PySCF, in C-PCM water with SMD's radii, with def2-SVP on H to F, def2-TZVP on heavier atoms (less the main groups' f functions), and diffuse functions on N, chalcogens and halogens. They were ranked by their free energy in ωB97M-V, the main method, less 8 kJ/mol for each bound water, which is our estimate of its gain from outer waters. The lowest was given outer waters, as were any close second and any likely form with one or two more bound waters, which may last only among outer ones. The lowest of those was then taken, by that method and the potential's vibrations, or by DFT's own where those were in doubt. It's used in every method. The model with no outer waters uses the form from which that cluster was begun, which needn't be its own lowest. Except under its clusters, a species is described below as it is with no outer waters.", "outer_waters": "The learned potential searched about 250 arrangements of the outer waters on that form, and B3LYP-D4 relaxed the whole of the likeliest cluster in which the solute keeps its protons and ligands. Its vibrations are from one-sided differences of DFT's forces, less the potential's estimate of their anharmonic error. A solute X has the chemical potential of X(H₂O)₁₂, less that of (H₂O)₁₂ at a twelfth of the liquid's concentration. One minimum so stands for the liquid's many arrangements. Bound waters may come off as it relaxes, which leaves more than 12 outer ones, and those further ones are subtracted at water's own chemical potential. The solute's conformation isn't searched again among the waters, so it may keep an inner hydrogen bond that they would really open. A free ligand, or an ion with only water's ligands, usually has the mean of two or three independent searches. Any CCSD(T) value with outer waters is ωB97M-V's, plus what CCSD(T) changes in the reaction without them, in which each proton is for this counted as H₃O⁺ less H₂O. There is none if a species has another form among the waters.", "free_energies": "All methods share the terms for nuclear motion: a rigid rotor with B3LYP-D4's unscaled harmonic vibrations, from differences of its forces, with Grimme's free-rotor entropy for modes under about 100 cm⁻¹. Small imaginary wavenumbers, which waters' nearly free turns often give, count as real. The terms include the spin's multiplicity and the symmetry number, which for a complex and its clusters is that of its donors on the nearest ideal polyhedron, halved if it's chiral and its ligand isn't. A linear complex has the whole molecule's, if that is larger. Other forms, conformers and orbital degeneracy aren't counted. Solutes are at 1 mol/L, and water is the pure liquid.", "stand_ins": "So it searched again, with a closed-shell element standing in for the centre, for the outer waters of [V(OH)(H₂O)₅]⁺. DFT relaxed both results with the real element, and the second was taken if it was clearly lower or a new form.", "energies": "Final energies are single points by PySCF, in the def2-TZVPD basis with density fitting, in SMD's continuum of water at 25 °C, with SMD18's radii for Br and I and at least 2 Å for each metal. Elements past Kr have def2's scalar-relativistic core potentials, and there is no other relativity, no spin–orbit coupling and no counterpoise correction. The second continuum is C-PCM, with 1.2 times the van der Waals radii (1.32 Å for H, and at least 2.4 Å for metals) and no surface tensions. The values in a vacuum are on the same structures. There most ions with two or more negative charges don't bind their last electrons, which only the basis holds in. Open shells are unrestricted. Several fillings of the centre's open shell were tried where its levels lie close.", "water": "With outer waters, a water molecule's chemical potential is the step from (H₂O)₁₂ to (H₂O)₁₃, by the means of about 16 searches of each. Without them, it's that of one molecule in the continuum, at 55.34 mol/L.", "protons": "With outer waters, the proton's chemical potential is calculated, as the step from (H₂O)₁₂ to H⁺(H₂O)₁₂. Without them it isn't calculated: its hydration free energy is −1112.5 kJ/mol, which Tissandier and colleagues derived from measurements (as given by Kelly, Cramer and Truhlar, J. Phys. Chem. B 111, 408).", "electrons": "The electron is at the standard hydrogen electrode, with H₂ gas at 1 bar calculated in the same method.", "properties": "Charges, spins and Wiberg's bond orders are of ωB97M-V's orbitals in SMD, in intrinsic atomic orbitals that are built on the free atoms' Hartree–Fock orbitals. The frontier levels are that calculation's too, where the lowest empty one is often a diffuse state, and the dipole is about the centre of mass.", "tests": "Of 464 species that were searched again with twice the starts, 13 came out over 14 kJ/mol lower with outer waters, which is 2.5 powers of ten in a constant, and 13 as much higher. The largest fall was 25 kJ/mol. Of 925 searches of outer waters on ions that had several, 1 ended over 25 kJ/mol above their middle one, or the lower of two. Such a stray is left out, but wouldn't be noticed in a complex with a ligand, which nearly always has only one. In 189 reactions with no outer waters, ωB97M-V/def2-QZVPPD was 2.9 kJ/mol from the main method on average (4.2% of their free energies' mean size). In 189 reactions with no outer waters, ωB97M-V by Psi4 was 0.9 kJ/mol from the main method on average (1.3% of their free energies' mean size).", "runs": "The runs below include those on rival forms, whose warnings needn't apply to the forms that are used."}, "results": [{"model": "with 12 outer waters", "equation": "[V(OH)(H₂O)₅]²⁺ + e⁻ ⇌ [V(OH)(H₂O)₅]⁺", "known_error": "Against 76 potentials that were measured, or follow from measured constants, ωB97M-V's values with 12 outer waters were 0.20 V off on average (34% of their mean size), with a mean error of +0.12. The other methods' average misses were: PBE0-D3(BJ) 0.19, r²SCAN-D4 0.31, CCSD(T) 0.08 (on 12). Between like-charged cases that differ only in the ion or the ligand, the 104 changes were off by 35% of their measured mean size, and 96% of the 83 of 0.2 V or more had the right sign. Within one oxidation state, the 46 changes were off by 14% of their measured mean size, and 100% of the 35 of 0.2 V or more had the right sign. The check of ωB97M-V, whose marks were 0.3 V, 50% and 85%, was passed. For the 13 with this case's charges, the mean error was +0.08, with a standard deviation of 0.17. For the 4 with this ion, the mean error was +0.07. For the 47 with only water's ligands, the mean error was +0.14, with a standard deviation of 0.27.", "scatter": "Independent searches of one solute's outer waters scatter by about 6 kJ/mol, which here is a standard deviation of about 0.05 in the value.", "standard potential against the hydrogen electrode, in V": {"ωB97M-V": -0.47, "PBE0-D3(BJ)": -0.42, "r²SCAN-D4": -0.67}, "agreement": "The 3 methods agree in sign, and span 0.25, or 53% of ωB97M-V's value. They share the structures and the model of the water, whose errors aren't in that spread."}, {"model": "with no outer waters", "equation": "[V(OH)(H₂O)₅]²⁺ + e⁻ ⇌ [V(OH)(H₂O)₅]⁺", "known_error": "Against 76 potentials that were measured, or follow from measured constants, ωB97M-V's values with no outer waters were 0.47 V off on average (83% of their mean size), with a mean error of +0.43. The other methods' average misses were: PBE0-D3(BJ) 0.36, r²SCAN-D4 0.27, LC-ωPBE-D3(BJ) 0.44, CCSD(T) 0.29 (on 12). Between like-charged cases that differ only in the ion or the ligand, the 104 changes were off by 29% of their measured mean size, and 99% of the 83 of 0.2 V or more had the right sign. Within one oxidation state, the 46 changes were off by 18% of their measured mean size, and 100% of the 35 of 0.2 V or more had the right sign. The check of ωB97M-V, whose marks were 0.3 V, 50% and 85%, was missed. For the 13 with this case's charges, the mean error was +0.54, with a standard deviation of 0.17. For the 4 with this ion, the mean error was +0.40. For the 47 with only water's ligands, the mean error was +0.43, with a standard deviation of 0.37.", "standard potential against the hydrogen electrode, in V": {"ωB97M-V": -0.3, "PBE0-D3(BJ)": -0.51, "r²SCAN-D4": -0.74, "LC-ωPBE-D3(BJ)": -0.41}, "agreement": "The 4 methods agree in sign, and span 0.44, or 147% of ωB97M-V's value. They share the structures and the model of the water, whose errors aren't in that spread.", "in_another_continuum": {"ωB97M-V in C-PCM": -0.09}}], "free_energy's_parts_kJ_per_mol, with H₂ as the reductant": {"ωB97M-V energy in a vacuum": 591.3, "ωB97M-V SMD solvation": 582.5, "the protons' cited hydration": -1112.5, "B3LYP-D4 nuclear motion, with spin and symmetry": -32.7, "total with no outer waters": 28.6, "ωB97M-V change to the model with outer waters": 16.5, "total with 12 outer waters": 45.1}, "species": [{"species": "[V(OH)(H₂O)₅]²⁺", "spin": "triplet", "spins_tried": ["triplet"], "ωB97M-V_⟨S²⟩": 2.009, "coordination_number": 6, "shape": "octahedral", "opposite_each_other": ["H₂O and H₂O", "H₂O and H₂O", "H₂O and OH"], "bonds_to_the_centre": [{"donor": "OH", "B3LYP-D4_lengths_Å": [1.817], "ωB97M-V_bond_orders": [0.94]}, {"donor": "H₂O", "B3LYP-D4_lengths_Å": [2.046, 2.048, 2.085, 2.089, 2.164], "ωB97M-V_bond_orders": [0.35, 0.35, 0.31, 0.31, 0.23]}], "ωB97M-V_charges_e": {"V": 1.49, "H₂O, on average": 0.19, "OH": -0.41}, "ωB97M-V_spin_on_the_centre": 2.0, "most_positive_proton": {"on": "O", "ωB97M-V_charge_e": 0.45, "B3LYP-D4_bond_length_Å": 0.972}, "ωB97M-V_levels_eV": {"highest filled": -9.933, "lowest empty": -0.239}, "ωB97M-V_dipole_D": 6.07, "ωB97M-V_SMD_solvation_energy_kJ_per_mol": -943.4, "B3LYP-D4_zero_point_energy_kJ_per_mol": 360.3, "symmetry_number": 4, "searched": {"relaxations by the learned potential": 396, "constitutions ranked by DFT": 12, "forms that DFT began to relax": 12}, "B3LYP-D4_harmonic_wavenumbers_cm⁻¹": "32 82 105 114 117 128 137 154 162 174 181 193 198 247 287 306 343 348 368 385 396 412 422 443 455 606 631 633 640 659 685 824 1573 1574 1576 1579 1593 3725 3728 3734 3738 3745 3753 3802 3805 3807 3812 3820", "B3LYP-D4_atoms_Å": "V 0.000 0.000 0.000; O -0.386 -1.603 1.215; O 1.625 0.253 1.407; O 0.811 1.717 -0.762; O -1.256 1.135 1.217; O 1.306 -1.187 -1.117; O -1.287 -0.285 -1.250; H -2.154 0.137 -1.127; H -2.003 1.599 0.803; H -0.194 -2.500 0.891; H 1.926 1.159 1.585; H 2.261 -1.028 -1.025; H 0.269 2.524 -0.795; H 1.316 1.676 -1.592; H 1.531 -0.177 2.273; H 1.131 -1.268 -2.070; H -0.839 1.774 1.821; H -1.238 -1.642 1.682", "its_clusters_with_outer_waters": [{"hydrogen_bonds_given_to_the_outer_waters": 10, "hydrogen_bonds_taken_from_them": 2, "ωB97M-V_charge_on_them_e": 0.7, "B3LYP-D4_bonds_to_the_centre_Å": {"OH": [1.852], "H₂O": [2.043, 2.057, 2.079, 2.104, 2.118]}, "ωB97M-V_chemical_potential_less_that_with_no_outer_waters_kJ_per_mol": -41.6}, {"hydrogen_bonds_given_to_the_outer_waters": 10, "hydrogen_bonds_taken_from_them": 4, "ωB97M-V_charge_on_them_e": 0.63, "B3LYP-D4_bonds_to_the_centre_Å": {"OH": [1.869], "H₂O": [2.045, 2.056, 2.068, 2.08, 2.12]}, "ωB97M-V_chemical_potential_less_that_with_no_outer_waters_kJ_per_mol": -49.6}, {"hydrogen_bonds_given_to_the_outer_waters": 11, "hydrogen_bonds_taken_from_them": 3, "ωB97M-V_charge_on_them_e": 0.67, "B3LYP-D4_bonds_to_the_centre_Å": {"OH": [1.864], "H₂O": [2.014, 2.026, 2.093, 2.106, 2.154]}, "ωB97M-V_chemical_potential_less_that_with_no_outer_waters_kJ_per_mol": -46.1}], "the_first_cluster's_B3LYP-D4_atoms_Å": "V 0.000 0.000 0.000; O -0.245 -1.791 0.980; O 1.693 0.198 1.189; O 0.495 1.781 -0.870; O -1.047 1.009 1.520; O 1.109 -0.993 -1.507; O -1.523 -0.199 -1.035; H -2.223 0.460 -0.881; H -1.890 1.395 1.157; H 0.503 -2.446 1.032; H 2.088 1.083 1.386; H 2.090 -0.777 -1.527; H 0.007 2.608 -0.620; H 1.459 2.009 -1.003; H 2.443 -0.457 1.164; H 0.770 -0.760 -2.387; H -0.551 1.786 1.896; H -0.644 -1.711 1.886; O -3.034 2.159 0.138; H -3.852 2.496 0.532; H -2.460 2.945 -0.010; O 3.697 -0.438 -1.387; H 3.873 -0.902 -0.527; H 4.283 -0.842 -2.045; O -0.927 3.925 -0.041; H -0.541 3.920 0.867; H -0.779 4.813 -0.401; O 2.792 2.662 1.514; H 3.047 2.669 0.556; H 3.610 2.752 2.024; O 3.667 -1.594 1.033; H 3.128 -2.419 1.078; H 4.341 -1.637 1.753; O 1.784 -3.570 0.964; H 1.688 -3.847 0.016; H 1.715 -4.375 1.498; O -1.457 -1.104 3.285; H -1.402 -0.215 2.868; H -0.880 -1.055 4.063; O 0.252 3.237 2.312; H 1.214 3.128 2.112; H 0.194 3.605 3.207; O 3.100 2.252 -1.126; H 3.446 2.829 -1.849; H 3.452 1.345 -1.279; O 1.446 -3.804 -1.699; H 0.630 -4.253 -1.969; H 1.229 -2.847 -1.715; O 5.549 -1.704 3.028; H 6.395 -1.301 2.775; H 5.281 -1.223 3.826; O 3.988 3.951 -3.083; H 4.952 4.068 -3.098; H 3.764 3.668 -3.984"}, {"species": "[V(OH)(H₂O)₅]⁺", "spin": "quartet", "spins_tried": ["quartet"], "ωB97M-V_⟨S²⟩": 3.753, "coordination_number": 6, "shape": "octahedral", "opposite_each_other": ["H₂O and H₂O", "H₂O and H₂O", "H₂O and OH"], "bonds_to_the_centre": [{"donor": "OH", "B3LYP-D4_lengths_Å": [2.048], "ωB97M-V_bond_orders": [0.42]}, {"donor": "H₂O", "B3LYP-D4_lengths_Å": [2.184, 2.185, 2.186, 2.186, 2.204], "ωB97M-V_bond_orders": [0.23, 0.23, 0.23, 0.23, 0.21]}], "ωB97M-V_charges_e": {"V": 1.13, "H₂O, on average": 0.12, "OH": -0.75}, "ωB97M-V_spin_on_the_centre": 2.94, "most_positive_proton": {"on": "O", "ωB97M-V_charge_e": 0.431, "B3LYP-D4_bond_length_Å": 0.971}, "ωB97M-V_levels_eV": {"highest filled": -6.987, "lowest empty": 0.433}, "ωB97M-V_dipole_D": 7.64, "ωB97M-V_SMD_solvation_energy_kJ_per_mol": -360.9, "B3LYP-D4_zero_point_energy_kJ_per_mol": 350.3, "symmetry_number": 4, "searched": {"relaxations by the learned potential": 264, "constitutions ranked by DFT": 4, "forms that DFT began to relax": 6}, "B3LYP-D4_harmonic_wavenumbers_cm⁻¹": "76 80 88 103 105 108 113 118 120 123 133 144 154 157 164 279 290 316 336 342 360 380 388 401 407 441 509 520 529 538 546 579 1577 1578 1580 1584 1586 3752 3752 3754 3755 3759 3811 3824 3826 3826 3826 3831", "B3LYP-D4_atoms_Å": "V 0.000 0.000 0.000; O -1.737 -1.279 0.354; O -0.218 0.690 2.082; O 0.274 -0.591 -1.941; O 1.266 -1.639 0.696; O -1.377 1.591 -0.586; O 1.705 1.356 -0.182; H -1.714 -2.150 -0.073; H -0.437 0.017 2.747; H -0.533 -0.841 -2.410; H -1.300 1.887 -1.507; H 1.800 -2.065 0.006; H 2.099 1.384 -1.069; H -2.596 -0.899 0.108; H 0.514 1.198 2.466; H 2.450 1.210 0.422; H 1.885 -1.453 1.420; H -1.371 2.403 -0.055", "its_clusters_with_outer_waters": [{"hydrogen_bonds_given_to_the_outer_waters": 10, "hydrogen_bonds_taken_from_them": 6, "ωB97M-V_charge_on_them_e": 0.19, "B3LYP-D4_bonds_to_the_centre_Å": {"OH": [2.117], "H₂O": [2.168, 2.191, 2.196, 2.197, 2.211]}, "ωB97M-V_chemical_potential_less_that_with_no_outer_waters_kJ_per_mol": -34.1}, {"hydrogen_bonds_given_to_the_outer_waters": 10, "hydrogen_bonds_taken_from_them": 5, "ωB97M-V_charge_on_them_e": 0.2, "B3LYP-D4_bonds_to_the_centre_Å": {"OH": [2.119], "H₂O": [2.163, 2.185, 2.189, 2.19, 2.193]}, "ωB97M-V_chemical_potential_less_that_with_no_outer_waters_kJ_per_mol": -38.3}, {"hydrogen_bonds_given_to_the_outer_waters": 11, "hydrogen_bonds_taken_from_them": 7, "ωB97M-V_charge_on_them_e": 0.14, "B3LYP-D4_bonds_to_the_centre_Å": {"OH": [2.112], "H₂O": [2.186, 2.193, 2.194, 2.2, 2.207]}, "ωB97M-V_chemical_potential_less_that_with_no_outer_waters_kJ_per_mol": -36.5}], "the_first_cluster's_B3LYP-D4_atoms_Å": "V 0.000 0.000 0.000; O -1.809 -1.221 0.201; O -0.466 0.877 1.975; O 0.380 -0.776 -1.933; O 1.126 -1.502 1.085; O -1.122 1.618 -0.974; O 1.813 1.237 -0.081; H -1.728 -2.168 -0.094; H -1.033 0.268 2.508; H -0.368 -0.565 -2.510; H -0.650 2.041 -1.741; H 1.471 -2.333 0.669; H 2.204 1.184 -0.986; H -2.540 -0.826 -0.335; H 0.278 1.174 2.553; H 2.481 0.874 0.551; H 1.909 -1.076 1.505; H -1.320 2.347 -0.340; O 3.146 0.115 1.997; H 2.783 0.768 2.636; H 4.109 0.018 2.184; O -1.416 3.298 1.155; H -2.230 3.677 1.517; H -1.248 2.458 1.645; O 1.393 3.710 1.148; H 0.418 3.792 1.149; H 1.558 2.916 0.592; O 1.659 2.022 3.289; H 1.604 2.412 4.174; H 1.627 2.774 2.644; O -1.531 -3.793 -0.566; H -0.814 -3.728 -1.246; H -2.310 -4.119 -1.042; O 0.280 2.754 -2.991; H -0.154 2.723 -3.857; H 1.039 2.125 -3.057; O 0.587 -3.309 -2.178; H 0.528 -2.279 -2.132; H 0.728 -3.553 -3.104; O 2.203 0.845 -2.724; H 1.526 0.107 -2.505; H 2.901 0.457 -3.270; O -2.143 -1.041 2.921; H -3.032 -0.748 3.172; H -2.190 -1.214 1.950; O -3.509 0.298 -1.302; H -2.711 0.876 -1.349; H -3.656 -0.009 -2.210; O 2.137 -3.772 -0.034; H 1.805 -4.561 0.421; H 1.628 -3.729 -0.884; O 5.850 -0.225 2.416; H 6.074 -0.534 3.308; H 6.358 0.595 2.310"}], "run_times": ["a search by a learned potential (OrbMol-v2, with a cheap continuum), with single points by B3LYP-D4 in C-PCM water in PySCF, 3 runs (3 to 21 atoms): 18 to 202 s each on 8 vCPUs (AMD EPYC).", "relaxation of the likeliest forms by B3LYP-D4 in C-PCM water, in PySCF, 3 runs (18 to 21 atoms): 678 to 716 s each on 8 vCPUs (AMD EPYC, Intel Xeon).", "a search by a learned potential (OrbMol-v2, with a cheap continuum), with single points and forces by B3LYP-D4 in C-PCM water in PySCF, 3 runs (18 to 21 atoms): 246 to 255 s each on 8 vCPUs (AMD EPYC).", "relaxation of the likeliest forms by B3LYP-D4 in C-PCM water, in PySCF (3 atoms): 17 s on 4 vCPUs (AMD EPYC).", "vibrations by B3LYP-D4 in C-PCM water, in PySCF, 2 runs (2 to 3 atoms): 5 to 7 s each on 4 vCPUs (AMD EPYC).", "def2-TZVPD single points in PySCF, in four functionals in SMD water, and in ωB97M-V also in C-PCM and a vacuum, 8 runs (2 to 18 atoms): 5 to 445 s each on 4 vCPUs (AMD EPYC, Intel Xeon).", "vibrations by B3LYP-D4 in C-PCM water, in PySCF, 2 runs (18 atoms): 298 to 312 s each on 16 vCPUs (Intel Xeon).", "a search of outer waters by a learned potential (OrbMol-v2, with a cheap continuum), 6 runs (54 atoms): 585 to 1,367 s each on 32 vCPUs (AMD EPYC, Intel Xeon).", "relaxation with outer waters by B3LYP-D4 in C-PCM water, in PySCF, 9 runs (54 atoms): 686 to 1,677 s each on 16 vCPUs (AMD EPYC, Intel Xeon).", "vibrations with outer waters by B3LYP-D4 in C-PCM water, in PySCF, 18 runs (54 atoms): 1,520 to 3,436 s each on 32 vCPUs (AMD EPYC, Intel Xeon).", "def2-TZVPD single points in PySCF, in three functionals in SMD water, 6 runs (54 atoms): 1,299 to 1,510 s each on 16 vCPUs (AMD EPYC).", "a search of outer waters by a learned potential (OrbMol-v2, with a cheap continuum), with a closed-shell stand-in for the centre, 3 runs (54 atoms): 790 to 1,366 s each on 32 vCPUs (AMD EPYC, Intel Xeon).", "relaxation by B3LYP-D4 in C-PCM water, in PySCF (2 atoms): 17 s on 4 vCPUs (AMD EPYC)."]}